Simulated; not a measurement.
{"formula": "Sr4PdBi8", "space_group": "Pmm2", "property": "electric field gradients and quadrupole couplings", "method": {"name": "r²SCAN+rVV10", "program": "our DFT code", "known_error": "In our tests on 74 crystals, 83 quadrupole couplings of various elements lay typically 10% from the measured ones, and within 25% four times in five, though small ones can be far off."}, "notes": ["The gradients are for atoms at rest. Vzz is the tensor's principal value of largest size. A coupling is the size of eQVzz/h, for the isotope's tabulated quadrupole moment Q (Stone, IAEA, INDC(NDS)-0833, 2021, and for Bi arXiv:2503.19488). A site's number counts its element's sites in the structure's order. The gradients are calculated with harder PAW data than usual, which can change the gradients at elements other than Bi by about a tenth.", "Spin–orbit coupling is left out, which can move the gradients at and beside Bi. In our tests it moved some heavy elements' by next to nothing, and Bi's in Bi₂Se₃ by over half.", "The gradient at Pd is what is left of large parts that cancel. In our repeats of gradients over 0.3 × 10²¹ V/m² that passed our other checks, our DFT code's and VASP's sizes differed by over a quarter at 3 of 36 sites of Pd and 12 of 55 of Pt."], "caution": "Some of these results are doubtful; see the notes after them.", "structure": {"cell": {"a": 4.68, "b": 4.893, "c": 18.135}, "sites": [["Sr", "1a", 0, 0, 0], ["Sr", "1b", 0, 0.5, 0.4845], ["Sr", "1c", 0.5, 0, 0.1969], ["Sr", "1d", 0.5, 0.5, 0.6979], ["Pd", "1a", 0, 0, 0.7783], ["Bi", "1a", 0, 0, 0.3473], ["Bi", "1a", 0, 0, 0.6284], ["Bi", "1b", 0, 0.5, 0.1577], ["Bi", "1b", 0, 0.5, 0.8558], ["Bi", "1c", 0.5, 0, 0.5123], ["Bi", "1c", 0.5, 0, 0.8547], ["Bi", "1d", 0.5, 0.5, 0.0387], ["Bi", "1d", 0.5, 0.5, 0.3335]], "relaxed_in": "r²SCAN+rVV10", "starting_structure": "a calculated one from the Alexandria database"}, "values": {"sites": {"Sr1": {"Vzz_1e21_V_per_m2": 2.38, "asymmetry": 0.45, "isotope": "87Sr", "quadrupole_coupling_size_MHz": 17.6, "highest_NQR_line_MHz": 2.88}, "Sr2": {"Vzz_1e21_V_per_m2": 0.26, "asymmetry": 0.85, "isotope": "87Sr", "quadrupole_coupling_size_MHz": 1.93, "highest_NQR_line_MHz": 0.303}, "Sr3": {"Vzz_1e21_V_per_m2": -0.86, "asymmetry": 0.53, "isotope": "87Sr", "quadrupole_coupling_size_MHz": 6.35, "highest_NQR_line_MHz": 1.03}, "Sr4": {"Vzz_1e21_V_per_m2": 1.13, "asymmetry": 0.79, "isotope": "87Sr", "quadrupole_coupling_size_MHz": 8.35, "highest_NQR_line_MHz": 1.32}, "Pd": {"Vzz_1e21_V_per_m2": -2.24, "asymmetry": 0.11, "isotope": "105Pd", "quadrupole_coupling_size_MHz": 35.7, "highest_NQR_line_MHz": 10.7}, "Bi1": {"Vzz_1e21_V_per_m2": -60.2, "asymmetry": 0.1, "Vzz_axis": "along c", "isotope": "209Bi", "quadrupole_coupling_size_MHz": 614, "highest_NQR_line_MHz": 102}, "Bi2": {"Vzz_1e21_V_per_m2": -62.5, "asymmetry": 0.41, "Vzz_axis": "along b", "isotope": "209Bi", "quadrupole_coupling_size_MHz": 637, "highest_NQR_line_MHz": 105}, "Bi3": {"Vzz_1e21_V_per_m2": -97.2, "asymmetry": 0.27, "Vzz_axis": "along b", "isotope": "209Bi", "quadrupole_coupling_size_MHz": 992, "highest_NQR_line_MHz": 164}, "Bi4": {"Vzz_1e21_V_per_m2": -51.5, "asymmetry": 0.04, "Vzz_axis": "along c", "isotope": "209Bi", "quadrupole_coupling_size_MHz": 525, "highest_NQR_line_MHz": 87.5}, "Bi5": {"Vzz_1e21_V_per_m2": -109, "asymmetry": 0.37, "Vzz_axis": "along b", "isotope": "209Bi", "quadrupole_coupling_size_MHz": 1109, "highest_NQR_line_MHz": 183}, "Bi6": {"Vzz_1e21_V_per_m2": -52.7, "asymmetry": 0.85, "Vzz_axis": "along c", "isotope": "209Bi", "quadrupole_coupling_size_MHz": 538, "highest_NQR_line_MHz": 84.2}, "Bi7": {"Vzz_1e21_V_per_m2": -82.4, "asymmetry": 0.41, "Vzz_axis": "along b", "isotope": "209Bi", "quadrupole_coupling_size_MHz": 841, "highest_NQR_line_MHz": 138}, "Bi8": {"Vzz_1e21_V_per_m2": -66.0, "asymmetry": 0.06, "Vzz_axis": "along c", "isotope": "209Bi", "quadrupole_coupling_size_MHz": 674, "highest_NQR_line_MHz": 112}}}, "ground_state": {"method": "r²SCAN+rVV10", "program": "our DFT code", "energy_above_hull_meV_per_atom": 26, "magnetic_order": "none"}, "notes_on_the_results": {"notes": ["At Bi1, a coarser mesh of k-points changes the gradient by 8%.", "At Bi6, a coarser mesh of k-points changes the gradient by 8%.", "At Bi8, a coarser mesh of k-points changes the gradient by 5%.", "By Löwdin's projections, Bi3's p orbital along the axis of Vzz holds 1.40 electrons, and the two across it 0.97 each on average; Bi5's p orbital along the axis of Vzz holds 1.40 electrons, and the two across it 0.92 each on average; Bi7's p orbital along the axis of Vzz holds 1.39 electrons, and the two across it 1.00 each on average. These counts move charge from anions to cations, so they compare only between sites with like neighbours, and to about 0.03 electron. In our tests such counts followed large changes of a gradient, but not always those of about 10%.", "At Sr1, Sr2, Sr3, Sr4 and Pd, a coarser mesh of k-points may change the gradient by up to a quarter, or by 0.04 × 10²¹ V/m² where it is small.", "Where the asymmetry is near 1, Vzz's sign and axis say little."]}, "run_times": {"this_property": ["Our DFT code, r²SCAN+rVV10 single point with electric field gradients, 2 runs (13 atoms, 800 eV cutoff): 92 s (224 k-points) and 2.5 min (462 k-points) on 16 vCPUs (AMD EPYC).", "Our DFT code, r²SCAN+rVV10 single point (13 atoms, 224 k-points): 34 s on 16 vCPUs (AMD EPYC).", "Together these used 73 vCPU-minutes."]}}